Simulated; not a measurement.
{"material": "P6/mmm ThNi₂(10-11) on Cmcm Y₃Ge₄(001)", "family": "joints between two conductors", "design": {"substrate": "Y3Ge4", "film": "ThNi2", "fit": 1}, "method": "One abrupt interface between two stoichiometric slabs in vacuum, at 0 K, with the film strained to the substrate. Indices are on the axes of each space group's standard setting. Each crystal was relaxed beforehand in r²SCAN+rVV10 in VASP. The learned potential PET-MAD ranked its faces and endings, and with D3 chose the arrangement, and but for magnetic metals and some other magnets set the film's thinning and inner displacements and each slab's far face, which DFT holds as they are. r²SCAN+rVV10 in our DFT code (PAW, 480 eV, dipole correction) relaxed up to 6 Å on each side of the interface, and the same atoms of each slab alone, for up to three pairs of endings. The values are those of the pair with the highest work of separation less the cost of its two cuts, which is the potential's less what the bare slabs gain in DFT.", "check_against_measurements": {"summary": "The works were compared with published values for 30 pairs. The 6 pairs of solid elements, whose values rest on estimated surface energies, were 0.27 J/m² off (root mean square), but the 24 of a metal on a carbide, nitride or boride, mostly measured as liquid drops and then raised by 28% (the median by which the solid metals' calculated surface energies exceed their liquids' measured surface tensions), were 1.3 J/m² too high on average, and their differences hardly beat predicting none (1.15 against 1.26 J/m²). The work functions of 41 faces, nearly all of elements, were 0.31 eV off, and 0.11 eV too low on average. Works between other compounds, and the distance, are unchecked. About a fifth of the library was added after this comparison: most of its magnets, ordered alloys and semimetals, every crystal of over 24 atoms, and those with Pr, Nd or a noble gas.", "properties": {"work of separation": {"bar": "missed, with an error in a change of 1.18 J/m², against a bar of 0.45 and 1.44 for predicting no change", "least_change_taken_as_resolved": "1.45 J/m²"}, "contact potential": {"bar": "missed, with an error in a change of 0.41 eV, against a bar of 0.30 and 0.82 for predicting no change", "least_change_taken_as_resolved": "0.45 eV"}}}, "warnings": ["Nothing tests how far the two crystals would react in time, or whether this interface could be grown. Other faces, endings or oxygen contents can give very different values."], "substrate": {"formula": "Y3Ge4", "space_group": "Cmcm", "lattice_lengths_A": [4.066, 10.633, 14.208], "face": "(001)", "cells_in_the_ending": 1, "outer_planes_before_relaxing": "YGe, YGe at 2.2 Å", "on_the_relaxed_bare_face": "each element's outermost atom lies at a depth of 0.0 Å for Ge and 0.0 Å for Y", "bare_work_function_eV": 2.98}, "film": {"formula": "ThNi2", "space_group": "P6/mmm", "lattice_lengths_A": [4.066, 4.066, 3.759], "face": "(10-11)", "cells_in_the_ending": 1, "outer_planes_before_relaxing": "Ni, Th at 0.4 Å, Ni at 0.9 Å, Ni at 2.6 Å", "on_the_relaxed_bare_face": "each element's outermost atom lies at a depth of 0.0 Å for Ni and 0.2 Å for Th", "note": "The lattice lengths are the unstrained crystal's, and the bare levels the strained film's.", "bare_work_function_eV": 3.49}, "fit": "1 cell of ThNi₂(10-11) on 1 of Y₃Ge₄(001), with [1-210] along [100], in 21.6 Å² and 29 atoms; the film is strained by +3.2% and +0.0% in the plane and −2.0% along its normal", "values": {"work_of_separation_J_per_m2": 2.86, "shortest_distance_across_A": 2.45, "contact_potential_eV": 0.51}, "standard_errors": {}, "definitions": {"work_of_separation_J_per_m2": "The energy to part the interface into two relaxed slabs, with the film still strained.", "shortest_distance_across_A": "The shortest distance between an atom of the substrate and one of the film.", "contact_potential_eV": "The film's work function less the substrate's, on the bare faces that join."}, "search": ["the learned potential PET-MAD, with D3's dispersion, relaxed 48 placings of 3 pairs of endings, and has a work of separation of 2.88 J/m² for this one", "Y₃Ge₄ ends, before relaxing and in one cell of its face, in YGe, YGe at 2.2 Å", "ThNi₂ ends, before relaxing and in one cell of its face, in Ni, Th at 0.4 Å, Ni at 0.9 Å, Ni at 2.6 Å"], "other_endings": ["in the same DFT with Y₃Ge₄ ending in Ge, YGe at 1.5 Å, which ranks 0.14 J/m² behind: contact potential −0.96 eV and work of separation 2.67 J/m², with a bare work function of 4.45 eV for Y₃Ge₄ and Ni–Ge nearest across (its joined cell's furthest atom, of Ni, moved 0.27 Å)", "in the same DFT with Y₃Ge₄ ending in YGe, Ge at 1.5 Å, YGe at 3.0 Å, which ranks 0.19 J/m² behind: contact potential −0.62 eV and work of separation 2.75 J/m², with a bare work function of 4.11 eV for Y₃Ge₄ and Ni–Ge nearest across (its joined cell's furthest atom, of Ge, moved 0.31 Å)"], "bonding": "shortest distance across 2.45 Å (Ni–Ge, the film's atom first); contacts within 1.17 times their covalent radii and 0.7 Å of both atoms' shortest: Ni–Ge 4.6 per nm² at 2.45 Å, Ni–Y 13.9 per nm² at 2.81–2.86 Å", "structure": {"cell_A": [[4.066, 0.0, 0.0], [2.033, 5.317, 0.0], [0.0, 0.0, 38.4]], "symbols": "Ge Y Ge Y Ge Ge Y Ge Y Ge Y Ge Ge Y Ni Th Ni Ni Th Ni Ni Th Ni Ni Th Ni Ni Th Ni", "substrate_atoms": 14, "positions_from_the_learned_potential_A": [[2.03, 4.74, 6.74], [2.03, 1.75, 7.84], [4.06, 4.05, 8.08], [2.03, 4.82, 10.1], [4.07, 2.37, 10.01], [4.07, 4.04, 12.06], [2.03, 1.8, 12.23], [0.0, 0.0, 13.6], [4.07, 3.54, 14.99], [2.03, 1.31, 15.16], [4.07, 0.55, 17.14], [2.03, 2.94, 17.17], [2.03, 1.24, 19.2], [4.07, 3.55, 19.27], [4.04, 3.45, 31.66], [4.04, 0.17, 31.45], [2.01, 2.38, 31.17], [2.01, 0.67, 29.55], [4.04, 2.92, 29.01], [2.01, 5.19, 28.61], [2.0, 3.51, 26.97], [2.0, 0.44, 26.55], [4.03, 2.68, 26.13], [4.06, 1.0, 24.49], [2.01, 3.24, 24.06], [2.03, 0.17, 23.62], [4.06, 3.7, 22.06], [4.06, 0.67, 21.59], [2.03, 2.74, 21.13]], "relaxed_positions_A": [[2.03, 4.74, 6.74], [2.03, 1.75, 7.84], [4.06, 4.05, 8.08], [2.03, 4.82, 10.1], [4.07, 2.37, 10.01], [4.07, 4.04, 12.06], [2.03, 1.8, 12.23], [0.0, 0.0, 13.6], [4.06, 3.49, 14.98], [2.04, 1.26, 15.14], [4.07, 0.5, 17.14], [2.03, 2.89, 17.17], [2.04, 1.23, 19.18], [4.07, 3.53, 19.26], [4.08, 3.41, 31.68], [4.08, 0.13, 31.48], [2.04, 2.34, 31.19], [2.05, 0.63, 29.57], [4.07, 2.87, 29.03], [2.05, 5.14, 28.63], [2.03, 3.47, 26.99], [2.03, 0.4, 26.57], [4.06, 2.64, 26.15], [4.05, 1.0, 24.5], [2.02, 3.24, 24.04], [2.02, 0.19, 23.65], [4.06, 3.73, 22.06], [4.07, 0.7, 21.58], [2.03, 2.74, 21.11]], "largest_force_eV_per_A": 0.015}, "run_times": ["structure search with the learned potential PET-MAD and D3 (29 atoms): 70 s on 16 vCPUs (AMD EPYC).", "r²SCAN+rVV10 relaxation of a slab in our DFT code, 7 runs (14 to 29 atoms): 24 to 74 s each on 16 vCPUs (AMD EPYC).", "r²SCAN+rVV10 single point of a slab in our DFT code, 7 runs (14 to 29 atoms): 9 to 61 s each on 16 vCPUs (AMD EPYC, Intel Xeon)."]}